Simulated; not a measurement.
{"formula": "C6H10N4O4", "space_group": "P-1", "property": "refractive index and optical absorption", "method": {"name": "r²SCAN+rVV10 by independent particles, moved to HSE06's gap, without excitons, local fields, phonons or spin–orbit coupling", "program": "dft", "known_error": "In our tests on three crystals of molecules or rare-gas atoms the refractive index was 6 to 9% too high, partly because their relaxed cells are denser than the measured ones."}, "notes": ["Local fields, which are strong in a molecule or a molecular ion, would lower the index most along its bonds, and can halve the birefringence, though they hardly changed a carbonate's.", "The onsets rest on HSE06's gap, which is too narrow in such crystals, and leave out excitons, which lower a real edge and so take back much of that error, or reverse it. In our two tests, that gap lay 0.3 and 0.4 eV above the measured edge of absorption.", "Coordinates of k are in the reciprocal axes of the conventional cell."], "caution": "Some of these results are doubtful; see the notes after them.", "values": {"refractive_index_at_long_wavelengths": 1.73, "electronic_permittivity": 2.99, "refractive_index_at_589_nm": 1.78, "refractive_index_at_589_nm_by_polarisation": {"at 31° from a": 1.48, "at 9° from b": 1.81, "at 19° from c": 2.01}, "birefringence_at_long_wavelengths": 0.461, "birefringence_at_589_nm": 0.532, "abbe_number": 20, "onset_of_direct_absorption_at_1_per_μm_eV": 4.04, "onset_above_band_gap_eV": 0.97, "onset_of_direct_absorption_at_10_per_μm_eV": 4.08, "direct_absorption_at_589_nm_per_μm": 0, "efficiency_of_an_ideal_solar_cell_0.5_μm_thick_by_direct_absorption_percent": 0.8}, "structure": {"cell": {"a": 7.06, "b": 7.341, "c": 8.51, "alpha": 88.39, "beta": 85.49, "gamma": 68.49}, "sites": [["C", "2i", 0.1495, 0.1106, 0.1085], ["C", "2i", 0.1569, 0.574, 0.2419], ["C", "2i", 0.185, 0.8836, 0.3153], ["C", "2i", 0.248, 0.6276, 0.5072], ["C", "2i", 0.2735, 0.9509, 0.5523], ["C", "2i", 0.2928, 0.7596, 0.6097], ["H", "2i", -0.0038, 0.6298, 0.2177], ["H", "2i", 0.0408, 0.2363, 0.1731], ["H", "2i", 0.1146, 0.1135, 0.9867], ["H", "2i", 0.1976, 0.4292, 0.294], ["H", "2i", 0.2508, 0.5691, 0.1332], ["H", "2i", 0.3048, 0.1037, 0.1172], ["H", "2i", 0.2929, 0.2129, 0.5957], ["H", "2i", 0.3544, 0.0407, 0.7498], ["H", "2i", 0.3823, 0.423, 0.823], ["H", "2i", 0.4774, 0.2916, 0.9657], ["O", "2i", 0.1313, 0.9317, 0.1715], ["O", "2i", 0.2563, 0.4629, 0.5448], ["O", "2i", 0.3937, 0.7905, 0.8476], ["O", "2i", 0.405, 0.2954, 0.8722], ["N", "2i", 0.1949, 0.6997, 0.3564], ["N", "2i", 0.2181, 0.0082, 0.4054], ["N", "2i", 0.3066, 0.0789, 0.6404], ["N", "2i", 0.3527, 0.6844, 0.7512]], "relaxed_in": "r²SCAN+rVV10", "starting_structure": "a measured one from the Crystallography Open Database"}, "ground_state": {"method": "r²SCAN+rVV10", "program": "dft", "energy_above_hull_meV_per_atom": 257, "magnetic_order": "none"}, "notes_on_the_results": {"notes": ["Every transition is moved up by 1.33 eV, which makes the least direct gap 3.10 eV, as in HSE06. The band gap in HSE06 is 3.07 eV, and without phonons nothing is absorbed between the two.", "The transition across r²SCAN+rVV10's least direct gap, at the zone-boundary point k = (0, 0, 0.5), is forbidden or nearly so: its Kane energy 2|p|²/m is under 0.01 eV. No transition at that point up to 3.0 eV higher has a mean Kane energy of 1 eV.", "Direct absorption that is under 1 per μm, but can still matter in a thick piece, begins at the least direct gap of 3.10 eV.", "Some polarisation reaches 1 per μm at 3.36 eV, but from 3.51 to 4.02 eV none does, and only at 4.26 eV do they all. The first polarisation lies at 46° from c and the last at 27° from b, 64° apart. In between, the strongest absorption falls back to 0.00 per μm, at 3.77 eV.", "Up to 10 eV, the mean ε₂, smoothed by 0.1 eV, has 5 peaks, of which the lowest in energy and the most prominent are 2.5 at 4.2 eV, 1.3 at 5.8 eV, 2.6 at 7.1 eV and 1.5 at 8.3 eV.", "Sunlight (AM1.5G) offers 1.5 mA/cm² above the band gap of 3.07 eV, of which a film 500 nm thick on a mirror, with no reflection at its front, absorbs 0.3. With only the radiative loss of a perfect absorber with that gap, a film's efficiency would be 0.8%.", "A weaker band lies below the main absorption, and the onset at 1 per μm may be either's.", "The remaining notes are on the crystal's structure and ground state.", "Its volume ends 9% smaller than in the measured structure from which it began. The calculation leaves out thermal and zero-point expansion.", "Another structure of this formula, a measured one (COD 4504947) in space group P-1 too, made of separate C₃H₃O₃N₃ and C₃H₇ON groups, lies 148 meV per atom below the crystal.", "In our tests on crystals of molecules, so narrow a gap in r²SCAN+rVV10 was typically 25 to 40% narrower than HSE06's, which may itself be too narrow."]}, "run_times": {"this_property": ["HSE06 single point with band energies (48 atoms, 24 k-points, bands at 4 k-points): 25 s on 16 vCPUs (AMD EPYC).", "r²SCAN+rVV10 single point with independent-particle optics (48 atoms, 48 k-points, 185 bands, k·p interpolation between the k-points): 24 s on 16 vCPUs (AMD EPYC).", "r²SCAN+rVV10 single point with independent-particle optics (48 atoms, 48 k-points, 1 k-point for the optics, 61 empty bands): 16 s on 16 vCPUs (AMD EPYC).", "Together these used 17 vCPU-minutes."]}}